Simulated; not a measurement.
{"formula": "BaFeRhAs2", "space_group": "I-4m2", "property": "plasma frequency and Fermi velocity", "method": {"name": "r²SCAN", "program": "The DFT code and BoltzTraP2 26.3.1", "known_error": "In our tests on 28 metals, its plasma frequencies missed the measured ones by 13% in the median and were mostly too high, most of all in the magnets Fe and FeSn, at 1.7 and 2.6 times the measured."}, "notes": ["BoltzTraP2 interpolated the bands from 170 irreducible k-points. The sums over the Fermi surface are at 300 K, without spin–orbit coupling. The plasma frequency is Drude's, unscreened. All electrons are taken to have one mean free path λ, which isn't calculated. Correlations that make electrons heavier are left out.", "These are the figures of the magnetic order that is given, and can change much with that order.", "The remaining notes are on the crystal's structure and ground state.", "r²SCAN puts the magnetic metals Cr, Fe and Co too low in energy beside many of their compounds, so one that has been made can seem unstable, most of all where that element is among its competing phases.", "r²SCAN can give a metal moments that are too large, or that the real one lacks, and can choose the wrong order."], "caution": "The crystal's structure or ground state is in some doubt; see the notes after the results.", "structure": {"cell": {"a": 4.113, "c": 12.673}, "sites": [["Ba", "2a", 0, 0, 0], ["Fe", "2c", 0, 0.5, 0.25], ["Rh", "2d", 0, 0.5, 0.75], ["As", "4e", 0, 0, 0.3526]], "relaxed_in": "r²SCAN", "starting_structure": "a calculated one, made by putting other elements into a structure from the Materials Project or the Crystallography Open Database and relaxing it with the learned potential PET-OMat"}, "values": {"plasma_frequency_eV": 2.18, "rms_fermi_velocity_1e5_m_per_s": 2.36, "resistivity_times_mean_free_path_1e-16_ohm_m2": 26.4, "lowest_plasma_frequency_eV": 1.98, "highest_plasma_frequency_eV": 2.28, "resistivity_times_mean_free_path_along_best_axis_1e-16_ohm_m2": 24.4, "resistivity_times_mean_free_path_along_worst_axis_1e-16_ohm_m2": 31.5}, "ground_state": {"method": "r²SCAN", "program": "dft", "energy_above_hull_meV_per_atom": 39, "magnetic_order": "antiferromagnetic"}, "notes_on_the_results": {"notes": ["The plasma frequency is 2.28 eV in the ab plane and 1.98 along c, with a root mean square of 2.18. On their own k-mesh, these sums have 0.70 states per eV and atom at the Fermi level.", "The resistivity times λ is 24.4 × 10⁻¹⁶ Ω m² in the ab plane and 31.5 along c, with a harmonic mean of 26.4.", "The remaining notes are on the crystal's structure and ground state.", "In its magnetic order, a distortion strains the crystal by up to 0.7%, which is averaged out in the structure that is given."]}, "run_times": {"this_property": ["r²SCAN single point with band energies, 3 runs (10 atoms, 400 k-points, spin-polarised): from 24 s (bands at 70 k-points) to 67 s (bands at 320 k-points) on 16 vCPUs (AMD EPYC), summing to 2.3 min.", "BoltzTraP2, band interpolation and Boltzmann transport, 2 runs (10 atoms, 10 bands): 3 s (170 irreducible k-points) and 4 s (70 irreducible k-points) on 4 vCPUs (AMD EPYC).", "Together these used 37 vCPU-minutes."]}}